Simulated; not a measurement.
{"property": "formation energy and charge levels of a defect in a 2D semiconductor or insulator", "host": "monolayer WSe₂ (2H) under 2% biaxial tension", "formula": "WSe2", "defect": "an interstitial of W inside the layer", "symbol": "W_i", "series": ["Interstitials in monolayer WSe₂ under 2% biaxial tension, with what is put in changing", "W_i in monolayer WSe₂, with the biaxial strain changing"], "method": "Plane-wave PAW DFT in our DFT code, on a free-standing monolayer that repeats only in its plane, with no symmetry and no vibrations. r²SCAN+rVV10 made 99 rough relaxations in a cell of 48 sites at one k-point, from different sites, remade bonds, random moves and net spins, and from the lowest neutral shapes among 120 relaxations in the learned potential PET-MAD and in another. r²SCAN+rVV10 relaxed the lowest few at each charge in the main cell of 108 sites at Γ, and HSE06, which has no dispersion here, relaxed the lowest few of those, and each charge's shape at the next. r²SCAN+rVV10 also tried HSE06's lowest. rev-vdW-DF2 relaxed only r²SCAN+rVV10's lowest, or failing that HSE06's. Each of these three functionals has its own lattice, which is strained and held. Forces were brought under 0.025 eV/Å. The charges from −2 to +2 were tried. The screened hybrid is a single point on HSE06's structure. It is r²SCAN with a share of exact exchange that follows the sheet's calculated screening, from 6% at short range to 100% at long range. Spin–orbit coupling is only in the values that name it, which are single points with any moment along the normal. Each listed charge's lowest state in the main cell was tested by our DFT code's search for lower electronic states. A charged cell is corrected to a lone defect by our own form of the dielectric-slab correction (after Komsa and others, Phys. Rev. X 4, 031044), with r²SCAN+rVV10's static polarisabilities and the far atoms' potentials.", "lab_check_and_known_error": "This kind missed its lab check for levels, sites and ionisation energies, and passed it for the type of doping. The levels were measured by tunnelling in Mo and W dichalcogenides on substrates, while these sheets are free, and are themselves uncertain by 0.1 to 0.35 eV. With spin–orbit shifts added, HSE06's one-electron levels missed 21 measured depths by 0.30 eV on average (14% of the gap, against a mark of 10%), mostly by being shallower, and ordered 87% of clearly different pairs rightly. Its charge transition levels missed 12 by 0.29 eV (15%), the screened hybrid's by 0.27 (14%), and both ordered only 55% rightly. HSE06 had the measured type of doping in 24 of 26 cases, and the site, shape or spin in 10 of 14, some of them measured on thicker crystals, and two hosts' ionisation energies missed by 3% on average. Before doubtful measurements were set aside those were 25 of 29, 10 of 15 and, for three hosts, 6%. No formation energy was checked against a measurement. In r²SCAN+rVV10, and mostly in Mo and W dichalcogenides, a cell about twice as large moved formation energies and levels by 0.02 eV on average (under 1% of the mean energy or gap), though a shallow carrier's can move by 0.2. In that functional VASP repeated 49 formation energies to 0.02 eV on average (0.7% of their mean size), and 99 levels to under 0.01 eV (0.3% of the gap). In 59 cases from across this kind, a search with three times the starts found an HSE06 state that was over 0.1 eV lower (4% of a typical gap) at 10 of 195 charges, by up to 0.85 eV, though at none in a Mo or W dichalcogenide.", "definitions": "A defect counts as named while its guests stay near their sites and no other atom leaves its own by most of a bond. Other defects of the same atoms, such as swaps, weren't searched in full. Charge transition levels are thermodynamic, between the lowest shapes and spins found at each charge, and include the weakly screened energy of charging a sheet in vacuum. Of the band gaps, only the screened hybrid's and G₀W₀'s have that energy too, so a level just beyond another method's edge (a negative depth) can be inside a free sheet's gap. The screened hybrid's depths can be a few tenths of an eV too large, as its gap is mostly wider than G₀W₀'s and lacks spin–orbit coupling. A substrate or a dielectric would narrow the gap, and make donors and acceptors shallower. A carrier spreads over the cell if its mean weight on the outer half of the atoms is over 60% of that on all. A charge that is only such a carrier isn't counted, and a method that doesn't hold a charge has no value for its levels. A defect that is positive at mid-gap acts as a donor, and one that is negative as an acceptor, while a neutral one may still be a deep trap. There two charges are given where a level lies within 0.1 eV, and a neutral defect's spread carrier counts as given up. The screening length is 2π times the in-plane polarisability. One-electron levels are Kohn–Sham eigenvalues above that method's valence band, aligned by the far atoms with no charge correction. They're among the ten bands on either side of the last filled one, less those that spread over the cell. Without spin or spin–orbit coupling each holds two electrons. HSE06's solid reservoirs have r²SCAN+rVV10's cells, which are scaled to its own minimum unless they hold layers, chains or molecules. In a limit that is rich in one of the host's elements, the monolayer sets the other's, and no further compound is considered. A method in which the monolayer is unstable against its elements has no such limits. Heights count from the bent sheet, and nearest atoms are in Å from the defect's middle, with z along the normal. Moments are Hirshfeld's. A small v is a vacancy.", "notes": ["In HSE06 and r²SCAN+rVV10 neutral W_i is metastable, since the same atoms are lower as another defect, which is described at the end. No barrier between them was calculated, and no other neutral value is of that form.", "In HSE06 the level to the charge +2 lies well inside the valence band, and isn't listed.", "In HSE06 the level to the charge -2 lies well inside the conduction band, and isn't listed.", "In HSE06 the charge -1 is stable over less than 0.15 eV, which is within the method's error."], "host_values": {"lattice_constants_Å": {"HSE06": [3.353], "r²SCAN+rVV10": [3.365], "rev-vdW-DF2": [3.37]}, "bonds_in_HSE06_Å": {"W–Se": [2.54]}, "band_gap_eV": {"HSE06": 1.79, "screened hybrid": 2.29, "r²SCAN+rVV10": 1.46, "rev-vdW-DF2": 1.37, "r²SCAN+rVV10 with spin–orbit coupling": 1.17}, "valence_band_from_the_vacuum_eV": {"HSE06": -5.56, "screened hybrid": -5.84, "r²SCAN+rVV10": -5.44, "rev-vdW-DF2": -5.41, "r²SCAN+rVV10 with spin–orbit coupling": -5.17}, "static_screening_length_in_r²SCAN+rVV10_Å": 45.5, "formation_energy_eV_per_formula_unit": {"HSE06": -1.91, "r²SCAN+rVV10": -1.59, "rev-vdW-DF2": -1.45}}, "formation_energy_when_neutral_eV": {"caution": "Some of these results are doubtful; see the notes after them.", "from bcc W": {"HSE06": 4.29, "r²SCAN+rVV10": 4.4, "rev-vdW-DF2": 4.37}, "W-rich": {"HSE06": 4.29, "r²SCAN+rVV10": 4.4, "rev-vdW-DF2": 4.37}, "Se-rich": {"HSE06": 6.2, "r²SCAN+rVV10": 5.98, "rev-vdW-DF2": 5.82}, "notes_on_the_results": {"caution": ["At the charge 0 the same atoms were 0.1 eV lower as another defect, in HSE06, which isn't counted."]}}, "energy_released_as_the_free_neutral_atom_joins_the_sheet_eV": {"HSE06": 3.37, "r²SCAN+rVV10": 3.96, "rev-vdW-DF2": 4.36}, "charge_with_the_Fermi_level_at_mid_gap": {"HSE06": "0", "screened hybrid": "0", "r²SCAN+rVV10": "0", "rev-vdW-DF2": "0"}, "charges_stable_within_the_gap": {"HSE06": [1, 0, -1], "screened hybrid": [1, 0, -1]}, "charge_transition_levels": [{"transition": "(+1/0)", "caution": "Some of these results are doubtful; see the notes after them.", "from_the_vacuum_eV": {"HSE06": -5.03, "screened hybrid": -5.05, "r²SCAN+rVV10": -5.07, "rev-vdW-DF2": -5.15, "r²SCAN+rVV10 with spin–orbit coupling": -5.04}, "above_the_valence_band_eV": {"HSE06": 0.53, "screened hybrid": 0.8, "r²SCAN+rVV10": 0.37, "rev-vdW-DF2": 0.25, "r²SCAN+rVV10 with spin–orbit coupling": 0.12}, "below_the_conduction_band_eV": {"HSE06": 1.26, "screened hybrid": 1.49, "r²SCAN+rVV10": 1.08, "rev-vdW-DF2": 1.11, "r²SCAN+rVV10 with spin–orbit coupling": 1.04}, "notes_on_the_results": {"caution": ["At the charge 0 the same atoms were 0.1 eV lower as another defect, in HSE06, which isn't counted."]}}, {"transition": "(0/-1)", "caution": "Some of these results are doubtful; see the notes after them.", "from_the_vacuum_eV": {"HSE06": -3.84, "screened hybrid": -3.85, "r²SCAN+rVV10": -3.88, "rev-vdW-DF2": -3.88, "r²SCAN+rVV10 with spin–orbit coupling": -3.87}, "above_the_valence_band_eV": {"HSE06": 1.72, "screened hybrid": 2.0, "r²SCAN+rVV10": 1.56, "rev-vdW-DF2": 1.52, "r²SCAN+rVV10 with spin–orbit coupling": 1.3}, "below_the_conduction_band_eV": {"HSE06": 0.07, "screened hybrid": 0.29, "r²SCAN+rVV10": -0.11, "rev-vdW-DF2": -0.16, "r²SCAN+rVV10 with spin–orbit coupling": -0.13}, "notes_on_the_results": {"caution": ["At the charge 0 the same atoms were 0.1 eV lower as another defect, in HSE06, which isn't counted."]}}], "agreement_of_the_methods": "HSE06, r²SCAN+rVV10 and rev-vdW-DF2 agree on the sign of the formation energy from the elements, and span 0.11 eV, or 3% of the largest. HSE06, screened hybrid, r²SCAN+rVV10 and rev-vdW-DF2 agree on its charge at mid-gap. From the vacuum, the 4 functionals' (+1/0) levels span 0.12 eV, or 7% of HSE06's gap. From the vacuum, the 4 functionals' (0/-1) levels span 0.04 eV, or 2% of HSE06's gap.", "states": [{"charge": 1, "method": "HSE06", "net_spin_μB": 1, "structure": "One W lies in the sheet's middle plane, in a hollow, with 6 Se at 2.52 (×2), 2.59 (×2) and 2.68 (×2) Å and 4 W at 2.57 (×2), 2.72 and 3.81 Å. One W lies in the sheet's middle plane, in a hollow, with 6 Se at 2.52 (×2), 2.59 (×2) and 2.68 (×2) Å and 4 W at 2.57 (×2), 2.72 and 3.81 Å. A site of W is empty, and around it Se–Se is 3.28 (×2), 3.36, 3.70 (×2) and 3.76 (×4) Å, against 3.28 and 3.35 Å in the perfect sheet.", "largest_moments_μB": ["W 0.40", "W 0.40"], "Bader_charges_e": ["W +0.95", "W +0.95"], "one_electron_levels_in_the_gap_eV": {"HSE06": ["0.08: up, filled, 72% on W, 28% on Se", "0.14: up, filled, 70% on W, 30% on Se", "1.42: up, empty, 69% on W, 31% on Se", "1.59: up, empty, 79% on W, 21% on Se", "0.15: down, filled, 72% on W, 28% on Se", "1.16: down, empty, 70% on W, 30% on Se", "1.50: down, empty, 69% on W, 31% on Se", "1.61: down, empty, 80% on W, 20% on Se"], "r²SCAN+rVV10 with spin–orbit coupling": ["0.01: filled", "0.53: empty", "0.89: empty", "0.94: empty", "1.00 (×2): empty"]}, "charge_correction_eV": 0.72, "nearest_atoms": ["W -1.36 0.26 0.00", "W 1.36 0.26 0.00", "Se 1.85 -1.59 1.64", "Se 1.85 -1.59 -1.64", "Se -1.85 -1.59 1.64", "Se -1.85 -1.59 -1.64", "W -1.65 2.82 0.00", "W 1.64 2.82 0.00", "W 3.70 -0.80 0.00", "W -3.70 -0.80 0.00", "Se 0.00 1.68 1.68", "Se 0.00 1.68 -1.68", "Se 3.25 1.34 -1.57", "Se -3.25 1.34 1.57", "Se 3.25 1.34 1.57", "Se -3.25 1.34 -1.57", "W 1.76 -3.52 0.00", "W -1.76 -3.52 0.00"]}, {"charge": 0, "method": "HSE06", "net_spin_μB": 0, "structure": "One W lies in the sheet's middle plane, in a hollow, with 6 Se at 2.51 (×2), 2.59 (×2) and 2.69 (×2) Å and 4 W at 2.57 (×2), 2.69 and 3.84 Å. One W lies in the sheet's middle plane, in a hollow, with 6 Se at 2.51 (×2), 2.59 (×2) and 2.69 (×2) Å and 4 W at 2.57 (×2), 2.69 and 3.84 Å. A site of W is empty, and around it Se–Se is 3.24 (×2), 3.35, 3.57 (×2) and 3.76 (×4) Å, against 3.28 and 3.35 Å in the perfect sheet.", "Bader_charges_e": ["W +0.96", "W +0.96"], "one_electron_levels_in_the_gap_eV": {"HSE06": ["0.18: filled, 72% on W, 28% on Se", "0.53: filled, 70% on W, 30% on Se", "1.58: empty, 68% on W, 32% on Se", "1.62: empty, 80% on W, 20% on Se"], "r²SCAN+rVV10 with spin–orbit coupling": ["0.06 (×2): filled", "0.34 (×2): filled", "1.03 (×4): empty"]}, "nearest_atoms": ["W -1.34 0.27 0.00", "W 1.34 0.27 0.00", "Se 1.79 -1.59 1.62", "Se 1.79 -1.59 -1.62", "Se -1.79 -1.59 1.62", "Se -1.78 -1.59 -1.62", "W -3.67 -0.82 0.00", "W 3.67 -0.82 0.00", "W -1.66 2.82 0.00", "W 1.66 2.82 0.00", "Se 0.00 1.72 1.67", "Se 0.00 1.72 -1.67", "Se -3.25 1.33 1.57", "Se -3.25 1.33 -1.57", "Se 3.25 1.33 1.57", "Se 3.25 1.33 -1.57", "W -1.68 -3.56 0.00", "W 1.68 -3.56 0.00"]}, {"charge": -1, "method": "HSE06", "net_spin_μB": 1, "structure": "One W lies in the sheet's middle plane, in a hollow, with 6 Se at 2.51 (×2), 2.59 (×2) and 2.65 (×2) Å and 4 W at 2.58 (×2), 2.69 and 3.87 Å. One W lies in the sheet's middle plane, in a hollow, with 6 Se at 2.51 (×2), 2.58 (×2) and 2.69 (×2) Å and 4 W at 2.57 (×2), 2.69 and 3.85 Å. A site of W is empty, and around it Se–Se is 3.20, 3.24, 3.33, 3.58 (×2), 3.77 (×2) and 3.79 (×2) Å, against 3.28 and 3.35 Å in the perfect sheet.", "largest_moments_μB": ["W 0.49", "W 0.16", "W 0.06", "W 0.05"], "Bader_charges_e": ["W +0.95", "W +0.95"], "one_electron_levels_in_the_gap_eV": {"HSE06": ["0.25: up, filled, 72% on W, 28% on Se", "0.56: up, filled, 70% on W, 30% on Se", "1.15: up, filled, 75% on W, 25% on Se", "1.61: up, empty, 74% on W, 26% on Se", "0.27: down, filled, 73% on W, 27% on Se", "0.58: down, filled, 70% on W, 30% on Se", "1.64: down, empty, 73% on W, 27% on Se"], "r²SCAN+rVV10 with spin–orbit coupling": ["0.12 (×2): filled", "0.39 (×2): filled", "0.92: filled", "1.05 (×2): empty"]}, "charge_correction_eV": 0.68, "nearest_atoms": ["W -1.35 0.27 0.00", "W 1.34 0.27 0.00", "Se 1.78 -1.59 1.62", "Se 1.78 -1.59 -1.62", "Se -1.80 -1.61 1.60", "Se -1.80 -1.61 -1.60", "W 3.66 -0.82 0.00", "W 1.67 2.82 0.00", "Se 0.00 1.73 1.66", "W -1.66 2.84 0.00", "Se 0.00 1.72 -1.66", "W -3.69 -0.83 0.00", "Se -3.23 1.30 1.57", "Se -3.23 1.30 -1.57", "Se 3.25 1.33 -1.57", "Se 3.25 1.33 1.57", "W 1.69 -3.56 0.00", "W -1.70 -3.59 0.00"], "next_states_found": [{"higher_by_eV": {"HSE06": 0.34}, "net_spin_μB": 1, "structure": "One W lies in the sheet's middle plane, in a hollow, with 6 Se at 2.50 (×2), 2.62 (×2) and 2.80 (×2) Å and 4 W at 2.51, 2.60 (×2) and 3.75 Å. One W lies in the sheet's middle plane, in a hollow, with 6 Se at 2.50 (×2), 2.62 (×2) and 2.80 (×2) Å and 4 W at 2.51, 2.60 (×2) and 3.75 Å. A site of W is empty, and around it Se–Se is 3.31 (×2), 3.38, 3.64 (×2) and 3.81 (×4) Å, against 3.28 and 3.35 Å in the perfect sheet."}, {"higher_by_eV": {"HSE06": 0.4}, "net_spin_μB": 3, "structure": "One W lies in the sheet's middle plane, in a hollow, with 6 Se at 2.52 (×2), 2.58 (×2) and 2.67 (×2) Å and 4 W at 2.59 (×2), 2.71 and 3.83 Å. One W lies in the sheet's middle plane, in a hollow, with 6 Se at 2.52 (×2), 2.58 (×2) and 2.67 (×2) Å and 4 W at 2.59 (×2), 2.71 and 3.83 Å. A site of W is empty, and around it Se–Se is 3.25 (×2), 3.32, 3.72 (×2) and 3.79 (×4) Å, against 3.28 and 3.35 Å in the perfect sheet."}]}], "lowest_neutral_shapes_of_the_search": [{"method": "r²SCAN+rVV10, roughly, in the small cell", "above_the_lowest_eV": 0.0, "net_spin_μB": 0, "structure": "One W lies in the sheet's middle plane, in a hollow, with 6 Se at 2.50 (×2), 2.59 (×2) and 2.71 (×2) Å and 4 W at 2.55 (×2), 2.66 and 3.81 Å. One W lies in the sheet's middle plane, in a hollow, with 6 Se at 2.50 (×2), 2.59 (×2) and 2.71 (×2) Å and 4 W at 2.55 (×2), 2.66 and 3.81 Å. A site of W is empty, and around it Se–Se is 3.28 (×2), 3.39, 3.48 (×2) and 3.72 (×4) Å, against 3.28 and 3.37 Å in the perfect sheet. Of the host's atoms, these have drawn together: W–W from 3.37 to 3.01 Å (×2)."}, {"method": "r²SCAN+rVV10, roughly, in the small cell", "above_the_lowest_eV": 0.91, "net_spin_μB": 0, "structure": "One W lies 1.13 Å along the normal from a site of W, with 7 W at 2.25, 3.59 (×3) and 3.61 (×3) Å and 3 Se at 2.41 Å. From it, that site's other neighbours are 3 Se at 3.76 Å. One W lies 1.12 Å along the normal from a site of W, with 7 W at 2.25, 3.59 (×4) and 3.61 (×2) Å and 3 Se at 2.41 Å."}, {"method": "r²SCAN+rVV10, roughly, in the small cell", "above_the_lowest_eV": 0.96, "net_spin_μB": 2, "structure": "One W lies in the sheet's middle plane, in a hollow, with 3 W at 2.47 and 2.50 (×2) Å and 6 Se at 2.54 (×4) and 2.59 (×2) Å. Of the host's atoms, these have drawn together: W–W from 3.37 to 2.81 Å, W–W from 3.37 to 2.92 Å, W–W from 3.37 to 2.93 Å (×2), W–W from 3.37 to 2.95 Å and W–W from 3.37 to 2.98 Å. Of the host's atoms, these have drawn apart: Se–W from 2.54 to 3.03 Å and Se–W from 2.54 to 3.05 Å."}], "the_same_neutral_atoms_as_another_defect": {"lower_by_eV": {"HSE06": 0.14, "r²SCAN+rVV10": 0.36}, "method": "HSE06", "net_spin_μB": 0, "structure": "One Se lies 1.97 Å outwards from a site of Se, with 1 W at 2.28 Å. From it, that site's other neighbours are 3 W at 4.25 Å. One W lies 0.31 Å inwards from a site of Se, with 2 Se at 2.28 and 2.75 Å and 3 W at 2.57 Å."}, "run_times": ["r²SCAN+rVV10 single point in our DFT code (48 atoms): 22 s on 4 vCPUs (AMD EPYC).", "r²SCAN+rVV10 rough relaxations of the search, up to eight in turn, in our DFT code, 18 runs (49 atoms): 38 to 3,087 s each on 4 vCPUs (AMD EPYC, Intel Xeon).", "relaxations with a learned potential, and not DFT (49 atoms): 5 s on one shared H100.", "relaxations with the learned potential PET-MAD, and not DFT (49 atoms): 189 s on 16 vCPUs (AMD EPYC).", "r²SCAN+rVV10 single point in our DFT code, 7 runs (108 to 109 atoms): 34 to 289 s each on 16 vCPUs (AMD EPYC, Intel Xeon).", "r²SCAN+rVV10 relaxation in our DFT code, 13 runs (109 atoms): 74 to 503 s each on 16 vCPUs (AMD EPYC, Intel Xeon, Intel Xeon 6975P-C).", "HSE06 single point in our DFT code (108 atoms): 14 s on one H200.", "HSE06 relaxation in our DFT code, 6 runs (109 atoms): 15 to 29 s each on one H100.", "HSE06 relaxation in our DFT code, 6 runs (109 atoms): 171 to 1,265 s each on 16 vCPUs (AMD EPYC, AMD EPYC 9755, AMD EPYC 9R45, Intel Xeon, Intel Xeon 6975P-C).", "r²SCAN+rVV10 search for a lower electronic state in our DFT code, 7 runs (109 atoms): 323 to 881 s each on 16 vCPUs (AMD EPYC, Intel Xeon).", "HSE06 search for a lower electronic state in our DFT code, 7 runs (109 atoms): 42 to 85 s each on one H100.", "screened hybrid single point in our DFT code (108 atoms): 32 s on one H200.", "screened hybrid single point with a search for a lower electronic state in our DFT code, 5 runs (109 atoms): 46 to 129 s each on one H100.", "rev-vdW-DF2 single point in our DFT code (108 atoms): 33 s on 16 vCPUs (AMD EPYC).", "rev-vdW-DF2 relaxation with a search for a lower electronic state in our DFT code, 5 runs (109 atoms): 102 to 480 s each on 16 vCPUs (AMD EPYC, Intel Xeon).", "r²SCAN+rVV10 spin–orbit single point in our DFT code (108 atoms): 16 s on one H200.", "r²SCAN+rVV10 spin–orbit single point with a search for a lower electronic state in our DFT code, 5 runs (109 atoms): 20 to 54 s each on one H100."]}